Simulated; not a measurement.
{"formula": "K3AlTe3", "space_group": "P2_1/c", "property": "relaxed structure and formation energy", "method": {"name": "r²SCAN+rVV10", "program": "dft"}, "notes": ["A learned potential took the relaxation's first steps, and DFT finished it. No distortion of lower symmetry was looked for, except any that an order of spins or orbitals brings, so the crystal may be unstable against one.", "The values with spin–orbit coupling rest on a further run, with no atom moved. All the others leave it out.", "The hull is built from a list of measured and predicted phases of these elements, in the same method. Most of those were relaxed by a learned potential and then loosely by DFT, which in a few left the potential's cell as it was.", "A label such as K1 counts that element's sites, in the structure's order.", "The formation energy is relative to bcc K, fcc Al and trigonal Te.", "The gap in r²SCAN+rVV10 is typically 20 to 30% too narrow, by our tests."], "structure": {"cell": {"a": 8.586, "b": 13.561, "c": 11.178, "beta": 127.41}, "sites": [["K", "4e", 0.1342, 0.1161, 0.4762], ["K", "4e", 0.1623, 0.0937, 0.8965], ["K", "4e", 0.3761, 0.6855, 0.5849], ["Al", "4e", 0.4357, 0.0639, 0.3369], ["Te", "4e", 0.1416, 0.1857, 0.1838], ["Te", "4e", 0.3366, 0.6133, 0.87], ["Te", "4e", 0.3661, 0.5574, 0.2677]], "relaxed_in": "r²SCAN+rVV10", "before_relaxation": {"source": "a calculated one from the Materials Project", "space_group": "P2_1/c", "cell": {"a": 8.678, "b": 14.039, "c": 11.173, "beta": 127.38}, "sites": [["K", "4e", 0.1389, 0.1125, 0.474], ["K", "4e", 0.1814, 0.1041, 0.9027], ["K", "4e", 0.3523, 0.6883, 0.5721], ["Al", "4e", 0.4453, 0.0662, 0.341], ["Te", "4e", 0.1697, 0.1929, 0.1951], ["Te", "4e", 0.3233, 0.6028, 0.8617], ["Te", "4e", 0.3596, 0.5551, 0.2646]]}}, "values": {"formation_energy_eV_per_atom": -1.112, "energy_above_hull_meV_per_atom": 0, "cohesive_energy_eV_per_atom": 3.12, "band_gap_eV": 2.57, "gap_is_direct": false, "least_direct_gap_eV": 2.72, "density_g_per_cm3": 3.39, "volume_Å3_per_atom": 36.92, "magnetic_order": "none", "formation_energy_with_spin_orbit_eV_per_atom": -1.106, "band_gap_with_spin_orbit_eV": 2.51, "least_direct_gap_with_spin_orbit_eV": 2.58, "dimensions_of_bonding": 3, "is_polar": false, "nearest_neighbours_Å": {"Al–Te": 2.59, "K–Te": 3.43}, "neighbours": {"K1": "6 Te at 3.44 to 4.08 Å, 2 Al at 3.81 and 3.82 Å and 3 K (1 at 4.07, 1 at 4.12 and 1 at 4.19 Å)", "K2": "5 Te at 3.43 to 3.76 Å [1 more Te at 4.37 Å]", "K3": "7 Te at 3.51 to 4.07 Å, 1 Al at 3.63 Å and 1 K at 4.04 Å", "Al": "4 Te at 2.59 to 2.69 Å [AlTe₄ tetrahedron, angles 96 to 114°]", "Te1": "1 Al at 2.60 Å and 6 K at 3.44 to 3.76 Å", "Te2": "2 Al at 2.65 and 2.69 Å (84° apart) and 5 K at 3.43 to 4.08 Å", "Te3": "1 Al at 2.59 Å and 7 K at 3.50 to 4.07 Å"}, "shortest_distances_of_other_pairs_Å": {"Al–Al": 3.55}, "lowest_mixture_of_other_formulas": [{"formula": "KAlTe2", "space_group": "I4/mcm", "share_of_atoms": 0.571, "formation_energy_eV_per_atom": -0.953, "structure_is_from": "the Materials Project"}, {"formula": "K2Te", "space_group": "Fm-3m", "share_of_atoms": 0.429, "formation_energy_eV_per_atom": -1.205, "structure_is_from": "the Materials Project"}], "energy_above_that_mixture_meV_per_atom": -52}, "notes_on_the_results": {"notes": ["Through its 4 Te, Al shares an edge with 1 Al. That count leaves out K.", "Another structure of this formula, one built by analogy with a form of K₃TiTe₃, in space group Cmce, lies 1 meV per atom below the crystal, which counts as a tie, and its volume is about 3% larger.", "No moments survive from a start with parallel spins.", "The band gap is indirect, from a point near k = (0.54, 0, −0.3) to Γ. The least direct gap lies at a point near k = (0.29, 0, −0.24). Here k is in the reciprocal axes of the conventional cell."], "on_the_method": {"known_error": "On compounds with a large volume per atom in our tests, it missed measured formation enthalpies by 0.06 eV per atom and volumes by 1.7% on average. Its competing phases and elements may have used any of our builds. Put on one zero, their energies agreed within 0.13 meV per atom in nine of ten, but about one magnetic run in fifty ended in another state."}}, "run_times": {"relaxation_and_ground_state": ["r²SCAN+rVV10 single point (28 atoms, 8 k-points, spin-polarised): 11 s on 16 vCPUs (AMD EPYC).", "r²SCAN+rVV10 single point (28 atoms, 8 k-points): 24 s on 4 vCPUs (AMD EPYC).", "r²SCAN+rVV10 relaxation, 2 runs (28 atoms): 21 s (8 k-points, 6 steps) and 29 s (48 k-points, 2 steps) on 16 vCPUs (AMD EPYC).", "r²SCAN+rVV10 single point with band energies, 2 runs (28 atoms, 12 k-points): 32 s (bands at 35 k-points) and 64 s (bands at 79 k-points) on 16 vCPUs (AMD EPYC).", "r²SCAN+rVV10+SOC single point with band energies (28 atoms, 8 k-points, bands at 15 k-points): 42 s on 16 vCPUs (AMD EPYC).", "Together these used 55 vCPU-minutes."]}}